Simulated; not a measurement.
{"film": "amorphous MgSiO₃", "guest": "Pt", "charge": "0", "method": "Plane-wave PAW DFT in our DFT code, at Γ, in fixed periodic cells with one added atom of the guest. Many starts were proposed by a learned potential, and r²SCAN found every structure here, with a cutoff of 330 eV, coarse grids and a held total spin. Energies are single points at those structures, with a free spin and the program's search for lower electronic states, in r²SCAN, r²SCAN+rVV10 and PBEsol at 570 eV, and in HSE06 and DD-PBE0 at 510 eV. (The cutoffs are smooth, and the program's warnings quote their upper ends, 10% higher.) Another method may prefer another site, spin or path than r²SCAN's. DD-PBE0 is PBE0 with 1/ε∞ of exact exchange, here 0.4. A full shell with a wide gap was tested for a magnetic state only in r²SCAN. There is no spin–orbit coupling, and no thermal or zero-point term. A cell's highest filled and lowest empty Kohn–Sham levels are given where they lie at the guest, shifted for its images, which can put them outside the gap.", "cells": "The film is modelled by 5 periodic cells, with no surface, which were chosen from 8 for a low energy and a wide gap. They were quenched from the melt, with springs to keep hot anions from pairing: 5 by the learned potential NEP89, under 1 GPa, at a median of about 9 K/ps. The learned potential PET-MAD-S 1.6 then annealed each briefly and kept whichever of 210 or more local disturbances lowered it, and r²SCAN+rVV10 relaxed it to zero stress. This record uses 2 of them.", "check_against_measurements": "This film and charge haven't been checked. In the method's main check, which it missed, singly charged ions' barriers in SiO₂ and As₂Se₃ were about a quarter too low. Six looser comparisons were from 56% too low to 31% too high, and four disputed or doubtful measurements were missed by factors of 2 to 9.", "known_errors": "Cells' barriers scatter by a median 21% of their mean. A missed chain leaves a barrier too high, and a missed site too low. Searched twice as hard from another seed, 11 barriers under 2.8 eV moved by a mean of 7% (37% at worst). Higher ones are usually too high: 11 moved by a mean of 12% (39% at worst), mostly downwards. The RPA, at r²SCAN's structures, differed from 113 full shells' barriers by a mean of 4%, and VASP's r²SCAN from 14 barriers by 1%. In cells four times as large, 9 barriers at charge +1 moved by a mean of 1.4%, and 3 other saddles weren't found again. Real films have rarer and deeper traps, and other defects, than a few small cells do.", "film_alone": {"atoms_in_a_cell": {"Mg": 22, "O": 66, "Si": 22}, "density_g_per_cm3": 2.81, "r²SCAN_permittivity_at_Γ_as_a_median_of_three_cells": {"static": 7.14, "optical": 2.53}, "gap_at_Γ_eV": {"r²SCAN": 4.49, "r²SCAN+rVV10": 4.39, "PBEsol": 3.8, "HSE06": 5.57, "DD-PBE0": 7.84}}, "definitions": "A cell's barrier is the highest top on the lowest chain of hops found that takes the guest from its lowest site to a site at least 10 Å away, and counts from the lowest site. The search, in r²SCAN, pulled the guest from the low sites in many directions, ran elastic bands between some of them, converged the saddles that mattered, and relaxed to both sides of each. The other methods were run only at the first site and r²SCAN's one or two highest tops, so they can miss their own highest. It's that atom's own barrier, with no field and no other defect. The charge is the whole cell's, and the barrier has no correction for its images. The film's strain energy is that of its atoms as they stand, with the guest taken away, over the untouched film. Its lasting change compares the last site with the first, each emptied and relaxed. Two of the film's atoms count as bonded up to 0.33 Å over their covalent radii's sum, unless both are Si, Ge, B or P and they share two or more N, O or C neighbours. A bond is listed as broken or made only if their distance also changes by over 0.5 Å, and a metal's contacts with metals, Si or Ge aren't listed.", "this_charge's_mean_energy_over_the_stablest_at_mid-gap_eV": {"r²SCAN": 0.0, "HSE06": 0.0}, "mean_barrier_eV": {"r²SCAN": 2.69, "r²SCAN+rVV10": 2.7, "PBEsol": 2.54, "HSE06": 2.66, "DD-PBE0": 2.66}, "methods_spread_percent_of_r²SCAN's": 6, "methods_agree_on_the_cells'_order": true, "rates": {"about": "log₁₀ of the rate a second of such a move, from each method's mean barrier, with an assumed prefactor of 10¹³ a second, no field, and the film and the charge unchanged. An error of 0.2 eV is 1.5 powers of ten at 400 °C.", "100 °C": {"r²SCAN": -23.3, "r²SCAN+rVV10": -23.5, "PBEsol": -21.3, "HSE06": -22.9, "DD-PBE0": -22.9, "r²SCAN's_slowest_and_fastest_cells": [-31.3, -15.5]}, "400 °C": {"r²SCAN": -7.1, "r²SCAN+rVV10": -7.2, "PBEsol": -6.0, "HSE06": -6.9, "DD-PBE0": -6.9, "r²SCAN's_slowest_and_fastest_cells": [-11.5, -2.8]}}, "by_cell": {"cell 1": {"search": "10 paths that a learned potential proposed, 526 pulls and 22 bands met 181 sites and 60 converged saddles, in 17,438 force calls, of which the last 4,966 gained little or nothing. It had gone on from a lower site that was found after it first ended.", "barrier_eV": {"r²SCAN": 3.28, "r²SCAN+rVV10": 3.27, "PBEsol": 3.0, "HSE06": 3.28, "DD-PBE0": 3.32}, "r²SCAN": {"lowest_site": {"film's_bonds_changed": {"broken": {"Mg–O": 5}, "made": {"Mg–O": 3}}, "neighbours_Å": "O 2.01, O 2.09, Mg 2.62, Mg 2.62, Mg 3.31", "guest's_Bader_charge_e": -0.32, "cell's_moment_μB": 0, "highest_filled_level": {"over_the_film's_valence_edge_eV": 1.35, "share_on_the_guest": 0.71}, "film's_strain_energy_eV": 1.29, "atoms_within_3.6_Å_of_the_guest_xyz": "O -1.67 -0.48 -1.02; O 1.75 0.56 1.00; Mg -0.06 -1.45 2.18; Mg -1.20 2.25 0.60; Mg 3.05 -0.36 -0.20; O 2.32 -0.55 -2.07; Si -2.56 0.75 -1.70; Si 1.70 2.06 1.73; O 0.19 2.58 1.92; Mg 0.56 -0.64 -3.20; O -2.35 2.15 -0.94; O 0.37 1.33 -3.28; O 1.22 -2.83 1.83"}, "highest_top": {"distance_from_the_lowest_site_Å": 9.4, "film's_bonds_changed_since_then": {"broken": {"Mg–O": 4}, "made": {"Mg–O": 5}}, "neighbours_Å": "O 2.01, Si 2.28, O 2.39, Mg 2.54, O 2.57", "guest's_Bader_charge_e": -0.32, "cell's_moment_μB": 0, "highest_filled_level": {"over_the_film's_valence_edge_eV": 1.84, "share_on_the_guest": 0.68}, "lowest_empty_level": {"over_the_film's_valence_edge_eV": 4.2, "share_on_the_guest": 0.27}, "film's_strain_energy_eV": 2.65, "atoms_within_3.6_Å_of_the_guest_xyz": "O 0.82 1.54 0.99; Si 1.64 -1.56 -0.28; O 0.66 -1.60 -1.64; Mg -1.08 -0.67 -2.20; O -1.67 1.94 0.15; O -1.99 -1.59 -0.70; Si -0.33 2.68 0.66; O 2.75 -0.62 0.59; O 0.87 -2.71 0.70; Mg 1.98 0.52 2.26; Mg 3.13 1.20 -0.22; O -3.10 -0.44 1.40; O -1.72 1.23 -2.76; Si -3.35 -0.94 -0.15; Mg -1.31 -3.28 0.18"}, "hops": [{"top_eV": 2.83, "neighbours_at_the_top_Å": "O 2.06, O 2.40, Mg 2.42, Si 2.43, O 2.59", "next_site_eV": 1.33, "neighbours_there_Å": "O 2.07, O 2.10, Si 2.37", "guest_moves_Å": 4.5, "film's_largest_move_Å": 1.3, "lesser_sites_passed": 5}, {"top_eV": 2.08, "neighbours_at_the_top_Å": "O 2.10, O 2.46, Mg 2.53", "next_site_eV": 1.38, "neighbours_there_Å": "O 2.05, O 2.12, Mg 2.89", "guest_moves_Å": 1.4, "film's_largest_move_Å": 0.6, "lesser_sites_passed": 1}, {"top_eV": 2.52, "top_is": "the highest point of a pull or a band, as no saddle converged", "neighbours_at_the_top_Å": "O 2.25, O 2.40, Mg 2.66, Si 2.98", "next_site_eV": 1.58, "neighbours_there_Å": "O 1.98, O 2.05, Si 2.22", "guest_moves_Å": 2.2, "film's_largest_move_Å": 1.1}, {"top_eV": 2.39, "neighbours_at_the_top_Å": "O 2.02, Si 2.24, O 2.34, O 2.61", "next_site_eV": 1.35, "neighbours_there_Å": "O 2.06, O 2.06, Si 2.34", "guest_moves_Å": 1.8, "film's_largest_move_Å": 1.0, "lesser_sites_passed": 2}, {"top_eV": 3.11, "neighbours_at_the_top_Å": "O 2.10, Mg 2.55, O 2.62", "next_site_eV": 2.47, "neighbours_there_Å": "O 2.06, O 2.19, Mg 2.44, Si 2.48", "guest_moves_Å": 2.6, "film's_largest_move_Å": 1.0, "lesser_sites_passed": 5}, {"top_eV": 3.28, "neighbours_at_the_top_Å": "O 2.01, Si 2.28, O 2.39, Mg 2.54, O 2.57", "next_site_eV": 2.38, "neighbours_there_Å": "O 1.98, O 2.08, Si 2.25, Mg 2.55, Mg 2.69", "guest_moves_Å": 2.0, "film's_largest_move_Å": 1.3, "lesser_sites_passed": 1}], "film's_bonds_changed_at_the_end": {"broken": {"Mg–O": 4}, "made": {"Mg–O": 5}}, "lasting_change_in_the_film_eV": -0.06}}, "cell 2": {"search": "275 pulls and 3 bands met 131 sites and 38 converged saddles, in 8,890 force calls, of which the last 3,724 gained little or nothing.", "barrier_eV": {"r²SCAN": 2.11, "r²SCAN+rVV10": 2.13, "PBEsol": 2.07, "HSE06": 2.04, "DD-PBE0": 2.01}, "r²SCAN": {"lowest_site": {"film's_bonds_changed": {"broken": {"Mg–O": 8}, "made": {"Mg–O": 6}}, "neighbours_Å": "O 2.03, O 2.10, Mg 3.32", "guest's_Bader_charge_e": -0.15, "cell's_moment_μB": 0, "highest_filled_level": {"over_the_film's_valence_edge_eV": 2.15, "share_on_the_guest": 0.79}, "film's_strain_energy_eV": 0.23, "atoms_within_3.6_Å_of_the_guest_xyz": "O 0.28 -0.66 1.90; O -0.21 0.88 -1.90; Si -0.07 2.39 -1.13; Mg 0.42 1.11 2.77; O 1.41 2.69 -0.40; Si -0.58 -1.97 2.31; O -1.42 2.90 -0.43; O -2.06 -1.94 1.64; Mg -1.49 -2.97 -0.08; Si 2.66 1.95 0.46; Si -1.50 0.59 -2.93; O 2.24 1.55 1.95; O -1.89 -0.96 -2.66; O -0.37 -2.91 -1.74; O 3.38 0.87 -0.51; O -1.29 2.41 2.26; O 0.02 -3.28 1.48"}, "highest_top": {"distance_from_the_lowest_site_Å": 5.9, "film's_bonds_changed_since_then": {"broken": {"Mg–O": 3}, "made": {"Mg–O": 1}}, "neighbours_Å": "O 2.00, O 2.39, Mg 2.45, Mg 2.51, Mg 2.99", "guest's_Bader_charge_e": -0.35, "cell's_moment_μB": 0, "highest_filled_level": {"over_the_film's_valence_edge_eV": 1.02, "share_on_the_guest": 0.67}, "lowest_empty_level": {"over_the_film's_valence_edge_eV": 3.22, "share_on_the_guest": 0.48}, "film's_strain_energy_eV": 1.91, "atoms_within_3.6_Å_of_the_guest_xyz": "O -0.26 -0.09 1.98; O 0.73 2.01 -1.07; Mg -2.00 1.39 -0.26; Mg 0.63 -2.38 0.51; O -1.83 0.23 -1.96; O 2.55 0.90 0.68; Mg 1.30 1.26 2.22; Si 2.26 1.77 -0.65; Mg -2.57 -1.26 -0.88; Si -1.57 -0.37 2.90; O -1.65 2.58 1.28; O -3.40 0.20 0.13; O -0.01 -3.40 -0.95"}, "hops": [{"top_eV": 1.75, "neighbours_at_the_top_Å": "O 2.01, Si 2.25, O 2.34", "next_site_eV": 0.8, "neighbours_there_Å": "O 2.04, O 2.07, Si 2.24, O 2.55", "guest_moves_Å": 4.1, "film's_largest_move_Å": 0.9, "lesser_sites_passed": 2}, {"top_eV": 2.0, "neighbours_at_the_top_Å": "O 2.03, O 2.21, Si 2.32, O 2.54", "next_site_eV": 0.59, "neighbours_there_Å": "O 2.00, O 2.03, Si 2.22", "guest_moves_Å": 1.7, "film's_largest_move_Å": 0.8}, {"top_eV": 1.84, "neighbours_at_the_top_Å": "O 2.05, Si 2.30, O 2.44, O 2.46", "next_site_eV": 0.57, "neighbours_there_Å": "O 2.12, O 2.20, Mg 2.48, Si 2.63", "guest_moves_Å": 2.4, "film's_largest_move_Å": 0.6, "lesser_sites_passed": 1}, {"top_eV": 2.11, "neighbours_at_the_top_Å": "O 2.00, O 2.39, Mg 2.45, Mg 2.51, Mg 2.99", "next_site_eV": 0.55, "neighbours_there_Å": "O 2.00, O 2.03, Si 2.39, Mg 2.67, Mg 2.87", "guest_moves_Å": 3.6, "film's_largest_move_Å": 1.5, "lesser_sites_passed": 5}, {"top_eV": 1.74, "neighbours_at_the_top_Å": "O 1.99, O 2.39, O 2.44, Si 2.59, Mg 2.64, Mg 2.91", "next_site_eV": 0.39, "neighbours_there_Å": "O 1.99, O 2.03, Mg 2.61", "guest_moves_Å": 1.5, "film's_largest_move_Å": 0.4}, {"top_eV": 1.91, "neighbours_at_the_top_Å": "O 2.09, Si 2.35, O 2.42, O 2.44", "next_site_eV": 0.0, "neighbours_there_Å": "O 2.03, O 2.10, Mg 3.32", "guest_moves_Å": 3.1, "film's_largest_move_Å": 1.3, "lesser_sites_passed": 1}], "film's_bonds_changed_at_the_end": "none", "lasting_change_in_the_film_eV": 0.0}}}, "run_times": ["further relaxations at one charge, in r²SCAN at the searches' cutoff, in our DFT code, 2 runs (111 atoms): 74 to 116 s each on one H100.", "a stretch of the search for hops, in r²SCAN at the searches' cutoff, in our DFT code, 5 runs (111 atoms): 312 to 909 s each on one H100.", "searches for saddles and their ends with a learned potential, and not DFT, 4 runs (111 atoms): 201 to 397 s each on one shared H100.", "saddles from proposed paths, in r²SCAN at the searches' cutoff, in our DFT code, 2 runs (111 atoms): 65 to 76 s each on one H100.", "bands that could complete a lower chain, in r²SCAN at the searches' cutoff, in our DFT code, 2 runs (111 atoms): 44 to 65 s each on one H100.", "relaxations of the film with the guest taken out, in r²SCAN at the searches' cutoff, in our DFT code, 3 runs (110 atoms): 141 to 463 s each on 4 vCPUs (AMD EPYC 9755).", "single points in r²SCAN, with the search for lower states, in our DFT code, 9 runs (110 to 111 atoms): 45 to 992 s each on 8 vCPUs (AMD EPYC 9755).", "single points in r²SCAN, then r²SCAN+rVV10, then PBEsol, with the search for lower states, in our DFT code, 6 runs (111 atoms): 165 to 853 s each on 8 vCPUs (AMD EPYC 9755).", "single points in HSE06, then DD-PBE0, with the search for lower states, in our DFT code, 6 runs (111 atoms): 29 to 42 s each on one H100."]}